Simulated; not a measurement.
{"formula": "CaPb2Cl6", "space_group": "P4_2/mnm", "property": "orbital make-up of the electronic states", "method": {"name": "r²SCAN+rVV10, with Löwdin's projections of the states", "program": "our DFT code", "known_error": "In our tests on 61 crystals, our DFT code and VASP agreed within 0.05 eV on a centre and 1 point on a share nine times in ten, but another choice of orbitals often changes a share by 10 to 60% of itself, and typically moves a centre by 0.1 eV, or by 0.3 for an early metal's d and 0.7 for a metal's p."}, "notes": ["Our DFT code projects the states on free atoms' orbitals, made orthogonal by Löwdin's method, and our own script averages over energy, so counts and shares are approximate.", "A shell's centre is the mean energy of the middle 80% of its filled states, over all its element's atoms, and its marks are the means around their 10% and 90% points. Its count includes its share of the bonds, so a formally empty shell has one too.", "Energies are from the valence-band top, and states are counted down to −17 eV. A shell may have gaps between its marks, so its centre is a mean and needn't be a level. Weight in a distant band can pull a mark far out, and the centre too.", "The shares of the highest filled and the lowest empty state are means over any states that are degenerate with them. Those within 0.3 eV can differ, since a flatter band nearby can outweigh that state.", "The rest of the states lies in shells that aren't named, such as most elements' outer s, or in no orbital, as between the atoms. Most metals' empty p shells aren't projected on, so their neighbours' counts and shares take in part of that weight.", "The empty d shell of Ca is projected on for the shares, and not for the counts.", "The d shell of Ca is wide enough to take in part of the neighbours' states, so its weight in the filled states can be too high.", "These states are calculated without spin–orbit coupling, which would split Pb 6p.", "The remaining notes are on the crystal's structure and ground state.", "Without spin–orbit coupling, the gap in r²SCAN+rVV10 of a halide of Tl or Pb is typically about 10% too narrow.", "With spin–orbit coupling a gap in r²SCAN+rVV10 is usually too narrow, so it needn't be nearer the real one than the gap without."], "structure": {"cell": {"a": 6.584, "c": 12.983}, "sites": [["Ca", "2a", 0, 0, 0], ["Pb", "4e", 0, 0, 0.3336], ["Cl", "4f", 0.2934, 0.2934, 0], ["Cl", "8j", 0.3078, 0.3078, 0.3407]], "relaxed_in": "r²SCAN+rVV10", "starting_structure": "a calculated one from the Alexandria database"}, "values": {"filled_shells": {"Pb 6s": {"electrons_per_atom": 2.0, "centre_eV": -5.93, "lower_mark_eV": -7.8, "upper_mark_eV": -0.5}, "Pb 6p": {"electrons_per_atom": 1.2, "centre_eV": null, "lower_mark_eV": null, "upper_mark_eV": -2.1}, "Cl 3p": {"electrons_per_atom": 5.6, "centre_eV": -1.94, "lower_mark_eV": -3.2, "upper_mark_eV": -0.9}}, "shares_within_0.3_eV_of_the_valence_band_top_percent": {"Cl 3p": 74, "Pb 6s": 23, "Ca 3d": 1, "Pb 6p": 1, "the rest": 1}, "shares_within_0.3_eV_of_the_conduction_band_bottom_percent": {"Pb 6p": 76, "Cl 3p": 8, "Ca 3d": 3, "the rest": 13}, "shares_of_the_highest_filled_state_percent": {"Cl 3p": 74, "Pb 6s": 25, "the rest": 1}, "shares_of_the_lowest_empty_state_percent": {"Pb 6p": 82, "Cl 3p": 8, "the rest": 11}}, "ground_state": {"method": "r²SCAN+rVV10", "program": "our DFT code", "energy_above_hull_meV_per_atom": 62, "magnetic_order": "none"}, "notes_on_the_results": {"notes": ["Part of Pb 6p lies far down, among the s bands, which pull its lower mark down to −14.2 eV, and can pull its centre too, which comes out at −4.62 eV, so neither is given as a value."]}, "run_times": {"this_property": ["Our DFT code, r²SCAN+rVV10 single point with density of states, 2 runs (18 atoms, 48 k-points, 405-point k-mesh for the density of states): 25 to 37 s each on 16 vCPUs (Intel Xeon).", "Of these, the runs added for the analysis of the shells (methods run: r²SCAN+rVV10) used 9.9 vCPU-minutes.", "Of these, the runs added for the analysis of the band edges (methods run: r²SCAN+rVV10) used 6.7 vCPU-minutes.", "A calculation may also rest on runs that weren't added for it."]}}